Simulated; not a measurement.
{"formula": "La2IrPd3Ge4", "space_group": "P4mm", "property": "electric field gradients and quadrupole couplings", "method": {"name": "r²SCAN", "program": "our DFT code", "known_error": "These runs use's own PAW data, which differ from the ground state's."}, "notes": ["The gradients are for atoms at rest. Vzz is the tensor's principal value of largest size. A coupling is the size of eQVzz/h, for the isotope's tabulated quadrupole moment Q (Stone, IAEA, INDC(NDS)-0833, 2021). A site's number counts its element's sites in the structure's order.", "Spin–orbit coupling is left out, which can move the gradients at and beside Ir. In our tests it moved some heavy elements' by next to nothing, and Bi's in Bi₂Se₃ by over half."], "caution": "Some of these results are doubtful; see the notes after them.", "structure": {"cell": {"a": 4.41, "c": 9.938}, "sites": [["La", "1a", 0, 0, 0], ["La", "1b", 0.5, 0.5, 0.4885], ["Ir", "1a", 0, 0, 0.3652], ["Pd", "1b", 0.5, 0.5, 0.1202], ["Pd", "2c", 0.5, 0, 0.7427], ["Ge", "1a", 0, 0, 0.6112], ["Ge", "1b", 0.5, 0.5, 0.8688], ["Ge", "2c", 0.5, 0, 0.2456]], "relaxed_in": "r²SCAN", "starting_structure": "a calculated one from the Materials Project"}, "values": {"sites": {"La1": {"Vzz_1e21_V_per_m2": 1.89, "asymmetry": 0.0, "isotope": "139La", "quadrupole_coupling_size_MHz": 9.44, "highest_NQR_line_MHz": 2.02}, "La2": {"Vzz_1e21_V_per_m2": 6.58, "asymmetry": 0.0, "isotope": "139La", "quadrupole_coupling_size_MHz": 32.8, "highest_NQR_line_MHz": 7.03}, "Ir": {"Vzz_1e21_V_per_m2": 1.3, "asymmetry": 0.0, "Vzz_axis": "along c (towards a neighbouring Ge)", "isotope": "191Ir", "quadrupole_coupling_size_MHz": 25.6, "highest_NQR_line_MHz": 12.8}, "Pd1": {"Vzz_1e21_V_per_m2": null}, "Pd2": {"Vzz_1e21_V_per_m2": 4.09, "asymmetry": 0.08, "isotope": "105Pd", "quadrupole_coupling_size_MHz": 65.3, "highest_NQR_line_MHz": 19.6}, "Ge1": {"Vzz_1e21_V_per_m2": -3.21, "asymmetry": 0.0, "isotope": "73Ge", "quadrupole_coupling_size_MHz": 15.2, "highest_NQR_line_MHz": 2.53}, "Ge2": {"Vzz_1e21_V_per_m2": 0.31, "asymmetry": 0.0, "isotope": "73Ge", "quadrupole_coupling_size_MHz": 1.48, "highest_NQR_line_MHz": 0.247}, "Ge3": {"Vzz_1e21_V_per_m2": 9.36, "asymmetry": 0.67, "isotope": "73Ge", "quadrupole_coupling_size_MHz": 44.4, "highest_NQR_line_MHz": 7.12}}}, "ground_state": {"method": "r²SCAN", "program": "our DFT code", "energy_above_hull_meV_per_atom": 4, "magnetic_order": "none"}, "notes_on_the_results": {"notes": ["In 10²¹ V/m², Vzz comes out as −0.26 (asymmetry 0.00) at Pd1. That isn't given as a value, since it changes much with the k-points.", "At Ir, a coarser mesh of k-points changes the gradient by 12%.", "By Löwdin's projections in our DFT code, Ir's d orbitals hold 8.08 electrons, and dxy + dx²−y² − (dxz + dyz)/2 − dz² is −0.07, with z along the axis of Vzz. These counts move charge from anions to cations, so they compare only between sites with like neighbours, and to about 0.03 electron. A positive imbalance makes Vzz more positive, but uneven p orbitals, which aren't counted, often outweigh it.", "The gradient at Pd2 is what is left of large parts that cancel. In our repeats of gradients over 0.3 × 10²¹ V/m² that passed our other checks, our DFT code's and VASP's sizes differed by over a quarter at 3 of 36 sites of Pd.", "The gradient at Ir is less sure than the known error says.", "At La1, La2, Pd2, Ge1, Ge2 and Ge3, a coarser mesh of k-points may change the gradient by up to a quarter, or by 0.04 × 10²¹ V/m² where it is small."]}, "run_times": {"this_property": ["Our DFT code, r²SCAN single point with electric field gradients (10 atoms, 2,028 k-points): 4.6 min on 4 vCPUs (Intel Xeon).", "Our DFT code, r²SCAN single point with electric field gradients on a coarser k-mesh as a check (10 atoms, 968 k-points): 99 s on 4 vCPUs (Intel Xeon).", "Our DFT code, r²SCAN single point (10 atoms, 486 k-points): 58 s on 4 vCPUs (AMD EPYC).", "Together these used 29 vCPU-minutes."]}}